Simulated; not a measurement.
{"formula": "SrCaZn2In2", "space_group": "P-3m1", "property": "orbital make-up of the electronic states", "method": {"name": "r²SCAN, with Löwdin's projections of the states", "program": "our DFT code", "known_error": "In our tests on 61 crystals, our DFT code and VASP agreed within 0.05 eV on a centre and 1 point on a share nine times in ten, but another choice of orbitals often changes a share by 10 to 60% of itself, and typically moves a centre by 0.1 eV, or by 0.3 for an early metal's d and 0.7 for a metal's p."}, "notes": ["Our DFT code projects the states on free atoms' orbitals, made orthogonal by Löwdin's method, and our own script averages over energy, so counts and shares are approximate.", "A shell's centre is the mean energy of the middle 80% of its filled states, over all its element's atoms, and its marks are the means around their 10% and 90% points. Its count includes its share of the bonds, so a formally empty shell has one too.", "In our tests against measurement (in arXiv:1505.05245 and arXiv:2007.11150), r²SCAN put the d states of Zn and Cd 1.6 to 3.2 eV too high.", "Energies are from the Fermi level, and states are counted down to −17 eV. A shell may have gaps between its marks, so its centre is a mean and needn't be a level. Weight in a distant band can pull a mark far out, and the centre too.", "Densities of states are of both spins, and are converged to about 5%, except beside narrow peaks and in dips. Those at the Fermi level are averaged over about 0.1 eV, so beside a steep edge they take in its tail.", "The rest of the states lies in shells that aren't named, such as most elements' outer s, or in no orbital, as between the atoms. Most metals' empty p shells aren't projected on, so their neighbours' counts and shares take in part of that weight.", "The empty d shells of Sr and Ca are projected on for the shares, and not for the counts.", "The d shells of Sr and Ca are wide enough to take in part of the neighbours' states, so their weight at the Fermi level can be too high.", "These states are calculated without spin–orbit coupling, which would split In 5p."], "structure": {"cell": {"a": 4.763, "c": 7.797}, "sites": [["Sr", "1a", 0, 0, 0], ["Ca", "1b", 0, 0, 0.5], ["Zn", "2d", "1/3", "2/3", 0.2944], ["In", "2d", "1/3", "2/3", 0.7136]], "relaxed_in": "r²SCAN", "starting_structure": "a calculated one from the Alexandria database"}, "values": {"filled_shells": {"Zn 3d": {"electrons_per_atom": 10.0, "centre_eV": -7.33, "lower_mark_eV": -7.5, "upper_mark_eV": -7.2}, "In 5s": {"electrons_per_atom": 1.6, "centre_eV": -5.58, "lower_mark_eV": -7.7, "upper_mark_eV": -2.6}, "In 5p": {"electrons_per_atom": 3.4, "centre_eV": -1.76, "lower_mark_eV": -4.8, "upper_mark_eV": -0.4}}, "states_at_the_fermi_level_per_eV_per_atom": 0.29, "mean_states_per_eV_per_atom_in_ranges_from_the_fermi_level": {"−1.5 to 0 eV": 0.54, "−0.3 to 0 eV": 0.34, "0 to 0.3 eV": 0.3, "0 to 1.5 eV": 0.4}, "shares_at_the_fermi_level_percent": {"In 5p": 47, "Sr 4d": 22, "Ca 3d": 16, "In 5s": 2, "Zn 3d": 1, "the rest": 12}, "states_at_the_fermi_level_per_eV_per_atom_of_its_element": {"Sr 4d": 0.39, "Ca 3d": 0.28, "Zn 3d": 0.007, "In 5s": 0.015, "In 5p": 0.41}}, "ground_state": {"method": "r²SCAN", "program": "our DFT code", "energy_above_hull_meV_per_atom": 9, "magnetic_order": "none"}, "notes_on_the_results": {"notes": ["Within 1.5 eV of the Fermi level the density of states, per eV and atom and averaged over about 0.1 eV, is highest (0.66) at −0.80 eV. It stays above half of that from −1.83 to −0.12 eV, which reaches beyond those 1.5 eV. Within 1.5 eV of the Fermi level it is lowest (0.28) at +0.05 eV."]}, "run_times": {"this_property": ["Our DFT code, r²SCAN single point with density of states, 2 runs (6 atoms, 405 k-points, 2,304-point k-mesh for the density of states): 10 to 12 s each on 16 vCPUs (AMD EPYC).", "Of these, the runs added for the analysis of the shells (methods run: r²SCAN) used 3.2 vCPU-minutes.", "Of these, the runs added for the analysis of the Fermi level (methods run: r²SCAN) used 2.7 vCPU-minutes.", "A calculation may also rest on runs that weren't added for it."]}}